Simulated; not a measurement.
{"formula": "Sr6TeSe2S3", "space_group": "C2/m", "property": "infrared spectrum", "method": {"name": "r²SCAN+rVV10, from the harmonic vibrations at Γ and the Born charges, with the response to a field in r²SCAN", "program": "dft", "known_error": "In our tests of r²SCAN on 200 measured infrared and Raman lines of 41 crystals, half of the frequencies were within 1.6% and nine in ten within 7%, soft ones worst, but no intensity was compared with a measurement."}, "notes": ["By symmetry, the optical modes are 10Ag + 5Bg, seen in Raman spectra alone; and 6Au + 12Bu, seen in infrared spectra alone.", "Only a few kinds of bond are examined in naming a mode's motion, so it may also stretch others.", "The lines are at their harmonic, transverse frequencies. Stability away from Γ wasn't calculated. Intensities are areas, averaged over directions and for a mole of the formula as it's written. A relative one has the largest as 100, and is null where symmetry forbids the line. Brackets give the direction of the field that is absorbed. Only the main shares of the kinetic energy are given.", "The values leave out spin–orbit coupling.", "The remaining notes are on the crystal's structure and ground state.", "The gap in r²SCAN+rVV10 is typically 20 to 30% too narrow, by our tests.", "With spin–orbit coupling a gap in r²SCAN+rVV10 is usually too narrow, so it needn't be nearer the real one than the gap without."], "caution": "Some of these results are doubtful; see the notes after them.", "values": {"infrared_active_lines": 18, "strongest_line_cm-1": 169, "its_intensity_km_per_mol": 589, "total_intensity_km_per_mol": 3272, "highest_polar_longitudinal_frequency_cm-1": 264, "lines": [{"frequency_cm-1": 59, "symmetry": "Au (∥ b)", "relative_intensity": 0, "raman_active": false, "kinetic_energy": "Sr 53%, Te 33%"}, {"frequency_cm-1": 60, "symmetry": "Bu (⊥ b)", "relative_intensity": 0, "raman_active": false, "kinetic_energy": "Sr 55%, Te 30%"}, {"frequency_cm-1": 67, "symmetry": "Ag", "relative_intensity": null, "raman_active": true, "kinetic_energy": "Sr 65%, Se 28%"}, {"frequency_cm-1": 67, "symmetry": "Bg", "relative_intensity": null, "raman_active": true, "kinetic_energy": "Sr 63%, Se 31%"}, {"frequency_cm-1": 81, "symmetry": "Bu (⊥ b)", "relative_intensity": 1, "raman_active": false, "kinetic_energy": "Sr 55%, Te 34%"}, {"frequency_cm-1": 85, "symmetry": "Ag", "relative_intensity": null, "raman_active": true, "kinetic_energy": "Sr 78%, Se 19%"}, {"frequency_cm-1": 96, "symmetry": "Au (∥ b)", "relative_intensity": 0, "raman_active": false, "kinetic_energy": "Sr 96%"}, {"frequency_cm-1": 96, "symmetry": "Bg", "relative_intensity": null, "raman_active": true, "kinetic_energy": "Sr 99%"}, {"frequency_cm-1": 102, "symmetry": "Ag", "relative_intensity": null, "raman_active": true, "kinetic_energy": "Sr 93%"}, {"frequency_cm-1": 115, "symmetry": "Bg", "relative_intensity": null, "raman_active": true, "kinetic_energy": "Sr 96%"}, {"frequency_cm-1": 121, "symmetry": "Bu (⊥ b)", "relative_intensity": 21, "raman_active": false, "kinetic_energy": "Sr 63%, Se 25%", "motion": "stretches Sr–Se"}, {"frequency_cm-1": 126, "symmetry": "Au (∥ b)", "relative_intensity": 37, "raman_active": false, "kinetic_energy": "Se 46%, Sr 27%, Te 21%", "motion": "stretches Sr–Se"}, {"frequency_cm-1": 130, "symmetry": "Bg", "relative_intensity": null, "raman_active": true, "kinetic_energy": "Se 65%, Sr 30%", "motion": "stretches Sr–Se"}, {"frequency_cm-1": 130, "symmetry": "Bu (⊥ b)", "relative_intensity": 28, "raman_active": false, "kinetic_energy": "Sr 50%, Se 47%", "motion": "stretches Sr–Se"}, {"frequency_cm-1": 130, "symmetry": "Au (∥ b)", "relative_intensity": 1, "raman_active": false, "kinetic_energy": "Sr 38%, Te 31%, Se 24%", "motion": "stretches Sr–Se"}, {"frequency_cm-1": 136, "symmetry": "Bu (⊥ b)", "relative_intensity": 2, "raman_active": false, "kinetic_energy": "Sr 61%, Te 34%"}, {"frequency_cm-1": 137, "symmetry": "Ag", "relative_intensity": null, "raman_active": true, "kinetic_energy": "Sr 52%, Se 48%", "motion": "stretches Sr–Se"}, {"frequency_cm-1": 140, "symmetry": "Ag", "relative_intensity": null, "raman_active": true, "kinetic_energy": "Se 61%, Sr 39%", "motion": "stretches Sr–Se"}, {"frequency_cm-1": 140, "symmetry": "Bu (⊥ b)", "relative_intensity": 50, "raman_active": false, "kinetic_energy": "Se 52%, Sr 41%", "motion": "stretches Sr–Se"}, {"frequency_cm-1": 146, "symmetry": "Ag", "relative_intensity": null, "raman_active": true, "kinetic_energy": "Sr 73%, Se 26%"}, {"frequency_cm-1": 147, "symmetry": "Bu (⊥ b)", "relative_intensity": 38, "raman_active": false, "kinetic_energy": "Sr 46%, Te 46%"}, {"frequency_cm-1": 154, "symmetry": "Ag", "relative_intensity": null, "raman_active": true, "kinetic_energy": "Sr 85%"}, {"frequency_cm-1": 158, "symmetry": "Bu (⊥ b)", "relative_intensity": 10, "raman_active": false, "kinetic_energy": "Sr 74%"}, {"frequency_cm-1": 169, "symmetry": "Au (∥ b)", "relative_intensity": 100, "raman_active": false, "kinetic_energy": "S 86%", "motion": "stretches Sr–S"}, {"frequency_cm-1": 172, "symmetry": "Bg", "relative_intensity": null, "raman_active": true, "kinetic_energy": "S 87%", "motion": "stretches Sr–S"}, {"frequency_cm-1": 174, "symmetry": "Bu (⊥ b)", "relative_intensity": 97, "raman_active": false, "kinetic_energy": "S 83%", "motion": "stretches Sr–S"}, {"frequency_cm-1": 174, "symmetry": "Ag", "relative_intensity": null, "raman_active": true, "kinetic_energy": "Sr 97%"}, {"frequency_cm-1": 199, "symmetry": "Ag", "relative_intensity": null, "raman_active": true, "kinetic_energy": "S 84%", "motion": "stretches Sr–S"}, {"frequency_cm-1": 204, "symmetry": "Bu (⊥ b)", "relative_intensity": 56, "raman_active": false, "kinetic_energy": "S 85%", "motion": "stretches Sr–S"}, {"frequency_cm-1": 206, "symmetry": "Bu (⊥ b)", "relative_intensity": 38, "raman_active": false, "kinetic_energy": "S 88%", "motion": "stretches Sr–S"}, {"frequency_cm-1": 206, "symmetry": "Au (∥ b)", "relative_intensity": 45, "raman_active": false, "kinetic_energy": "S 85%", "motion": "stretches Sr–S"}, {"frequency_cm-1": 222, "symmetry": "Ag", "relative_intensity": null, "raman_active": true, "kinetic_energy": "S 90%", "motion": "stretches Sr–S"}, {"frequency_cm-1": 225, "symmetry": "Bu (⊥ b)", "relative_intensity": 31, "raman_active": false, "kinetic_energy": "S 89%", "motion": "stretches Sr–S"}]}, "structure": {"cell": {"a": 19.126, "b": 4.38, "c": 8.785, "beta": 103.4}, "sites": [["Sr", "4i", 0.1659, 0, 0.5874], ["Sr", "4i", 0.1728, 0, 0.0819], ["Sr", "4i", 0.4981, 0, 0.2666], ["Te", "2a", 0, 0, 0], ["Se", "4i", 0.3329, 0, 0.6651], ["S", "2c", 0, 0, 0.5], ["S", "4i", 0.3334, 0, 0.1686]], "relaxed_in": "r²SCAN+rVV10", "starting_structure": "a calculated one from the Alexandria database"}, "ground_state": {"method": "r²SCAN+rVV10", "program": "dft", "energy_above_hull_meV_per_atom": 27, "magnetic_order": "none"}, "notes_on_the_results": {"notes": ["The second strongest line, at 174 cm⁻¹, is 97% as strong as the strongest, so a small error could make them change places.", "The Born charges, as means over directions and each element's atoms, are 2.36 for Sr, −2.13 for Te, −2.32 for Se and −2.46 for S."]}, "run_times": {"this_property": ["r²SCAN+rVV10 finite-difference Γ-point phonons with their ground state (12 atoms, 36 k-points): 2.6 min on 16 vCPUs (Intel Xeon).", "r²SCAN DFPT permittivity and Born charges with their ground state (12 atoms, 36 k-points, further k-points of its own for the field's response): 54 s on 16 vCPUs (AMD EPYC).", "Together these used 56 vCPU-minutes."]}}